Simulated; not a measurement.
{"formula": "MgIrTlH6", "space_group": "P312", "property": "spin–orbit splittings at the band edges", "method": {"name": "r²SCAN with spin–orbit coupling", "program": "dft", "known_error": "In our tests on 11 semiconductors with no atom heavier than tellurium, r²SCAN's split-off energies were typically 5% under the measured ones (in Carrier and Wei, arXiv:cond-mat/0403409), while its gaps are usually too narrow, and its spin splittings have had only one test against measurement (Sakano et al., arXiv:1205.3005)."}, "notes": ["The bands, and so the gap, were made self-consistent with spin–orbit coupling, with no atom moved.", "Coordinates of k are in the reciprocal axes of the conventional cell.", "The remaining notes are on the crystal's structure and ground state.", "The gap in r²SCAN is typically 20 to 30% too narrow, by our tests.", "With spin–orbit coupling a gap in r²SCAN is usually too narrow, so it needn't be nearer the real one than the gap without."], "values": {"r²SCAN_gap_without_the_coupling_eV": 2.01, "r²SCAN_gap_with_the_coupling_eV": 1.76, "valence_top_at": "near k = (0.07, 0, 0.5)", "conduction_bottom_at": "near k = (0.67, −0.33, 0.46)", "valence_spin_splitting_meV": 140, "valence_spin_splitting_coefficient_α_eV_Å": 0.67, "conduction_spin_splitting_meV": 260}, "structure": {"cell": {"a": 4.743, "c": 5.798}, "sites": [["Mg", "1a", 0, 0, 0], ["Ir", "1c", "1/3", "2/3", 0], ["Tl", "1f", "2/3", "1/3", 0.5], ["H", "6l", 0.0522, 0.3963, 0.1777]], "relaxed_in": "r²SCAN", "starting_structure": "a calculated one from the Alexandria database"}, "ground_state": {"method": "r²SCAN", "program": "dft", "energy_above_hull_meV_per_atom": 27, "magnetic_order": "none"}, "notes_on_the_results": {"notes": ["Without the coupling, neither edge is a threefold level that lies clear of the other bands, so no split-off energy is given.", "Spins at the valence edge: the band's two branches lie 143 meV apart. The edge lies 0.112 Å⁻¹ from A, where time reversal makes them meet, and 37 meV higher than the band there. Near A they part by 2αk, with a linear coefficient α of 0.67 eV Å across [0 0 1] and next to nothing along it. The spins point towards the point or away from it, in a radial pattern. Their component along any one axis makes up at most 50% of their squared length, with each direction of k weighted by its splitting squared. Rashba's pattern makes up 0% of the spins' squared length, with the same weights.", "Spins at the conduction edge: the band's two branches lie 258 meV apart, with their spins along [0 0 1]. The edge is a valley away from the k-points at which time reversal makes them meet, so it has no linear coefficient."]}, "run_times": {"this_property": ["r²SCAN+SOC single point with band energies (9 atoms, 81 k-points, with a search for the band edges over many further k-points): 8 s on 16 vCPUs (Intel Xeon)."]}}